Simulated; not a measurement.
{"formula": "La5Ge2Sb2", "space_group": "Cmce", "property": "magnetic moments under pressure", "method": {"name": "r²SCAN+rVV10, from cells of slightly less and more volume with the shape and atoms relaxed, at 0 K", "program": "dft", "known_error": "In our tests of r²SCAN on three strongly magnetic metals, the net moment's fall with pressure was within 12% of the measured one in two of them, but three times too small in YFe₂, and in 29 crystals whose d ln m/d ln V was 1 or more, another meta-GGA found no magnetic order in half, and typically differed by a factor of two in the rest."}, "notes": ["The values leave out spin–orbit coupling."], "caution": "The crystal's structure or ground state is in some doubt; see the notes after the results.", "values": {"log_moment_slope_with_log_volume": -5.87, "hydrostatic_bulk_modulus_GPa": 43.0}, "structure": {"cell": {"a": 15.973, "b": 8.349, "c": 8.399}, "sites": [["La", "4a", 0, 0, 0], ["La", "16g", 0.1301, 0.1684, 0.3342], ["Ge", "8f", 0, 0.1361, 0.6356], ["Sb", "8d", 0.2044, 0, 0]], "relaxed_in": "r²SCAN+rVV10", "starting_structure": "a calculated one from the Alexandria database"}, "ground_state": {"method": "r²SCAN+rVV10", "program": "dft", "energy_above_hull_meV_per_atom": 27, "magnetic_order": "ferromagnetic"}, "notes_on_the_results": {"notes": ["With 2% less and more volume (steps of 0.02 in ln V), and the shape and atoms relaxed, in the same magnetic order, the pressure changes by +0.82 and −0.90 GPa, which is a bulk modulus of 43.0 GPa. Each 1% of volume changes a by 0.27%, b by 0.38% and c by 0.34%.", "The integral of the spin density's size, which is 0.10 μB per atom, changes by +14.24% when squeezed and by −9.25% when stretched, so d ln m/d ln V is −5.87. The net moment changes by +0.117 and −0.076 μB per formula unit.", "The remaining notes are on the crystal's structure and ground state.", "DFT often gives a metal weak moments that the real one lacks, so this one's may not be real."]}, "run_times": {"this_property": ["r²SCAN+rVV10 relaxation in a fixed cell, 6 runs (18 atoms, 180 k-points, spin-polarised): from 3.5 min (3 steps) to 6.2 min (4 steps) on 16 vCPUs (Intel Xeon), summing to 31 min."]}}